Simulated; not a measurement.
{"formula": "Pd3Pt4Zn2", "space_group": "C2/m", "property": "optical response and colour of a metal", "method": {"name": "r²SCAN", "program": "dft", "known_error": "In our tests on 21 metals, its reflectance near 633 nm missed the measured one by 4 percentage points in the median, but by 19 to 28 in copper, TiN and AuAl₂, and in an earlier test by 38 in VN."}, "notes": ["The spectrum is that of independent particles, without local fields or spin–orbit coupling. The free electrons' damping isn't calculated, but taken as 0.1 eV. The transitions between bands are smeared by 0.1 eV, and their lifetimes, which would smooth peaks and dips, are left out.", "A reflectance is a flat surface's at normal incidence, and the colour is that of its mirror reflection in daylight. They and ε are means over polarisations. The film is free-standing and has that mean ε, and the sunlight is AM1.5G. The sphere is far smaller than the wavelength, and a value for a range is a mean over photon energy.", "The lowest plasmon is taken as the first energy at which ε₁ rises through zero with an ε₂ under 2, or under 5 if that zero is sharp. The strongest peak of energy loss can lie far higher. Over 8 eV ε₁ often grazes zero, so the plasmon can be many eV wide, and another zero could have counted. Its energy hasn't been tested against measurement."], "values": {"unscreened_plasma_energy_of_free_electrons_eV": 5.58, "least_unscreened_plasma_energy_over_polarisations_eV": 3.88, "polarisation_of_plasmon_and_onset": "in the direction in which the crystal conducts best", "lowest_plasmon_eV": 23.04, "interband_onset_eV": null, "reflectance_percent": {"450 nm": 58, "550 nm": 65, "633 nm": 70, "650 nm": 70}, "permittivity_at_633_nm": {"ε1": -13, "ε2": 18}, "interband_ε2": {"0.5 eV": 112, "0.75 eV": 68, "1 eV": 45, "1.25 eV": 32, "1.5 eV": 25, "2 eV": 17, "3 eV": 11, "5 eV": 5.6}, "plasmonic_quality_−ε1/ε2_at_633_nm": 0.73, "colour_CIELAB": {"L*": 85, "a*": 1, "b*": 6, "C*": 6}, "sunlight_absorbed_by_an_opaque_piece_percent": 28, "daylight_through_a_10_nm_film_percent": 25, "width_of_hyperbolic_range_eV": 0.0, "absorption_of_a_small_sphere_in_water_um2_per_um3": {"400 to 700 nm": 18, "700 to 1350 nm": 3.1}, "mean_interband_ε2_from_800_to_2500_nm": 51}, "structure": {"cell": {"a": 14.357, "b": 2.769, "c": 7.356, "beta": 114.65}, "sites": [["Pd", "2a", 0, 0, 0], ["Pd", "4i", 0.1572, 0, 0.7014], ["Pt", "4i", 0.182, 0, 0.3307], ["Pt", "4i", 0.4839, 0, 0.6668], ["Zn", "4i", 0.34, 0, 0.9941]], "relaxed_in": "r²SCAN", "starting_structure": "a calculated one from the Alexandria database"}, "ground_state": {"method": "r²SCAN", "program": "dft", "energy_above_hull_meV_per_atom": 49, "magnetic_order": "none"}, "notes_on_the_results": {"notes": ["The free electrons' plasma energy is 5.58 eV (6.7 along b, 5.7 at 8° from a and 3.9 nearly perpendicular to the ab plane). The plasmon is given for light polarised in the direction in which the crystal conducts best. That polarisation's ε₁ first rises through zero at 5.58 eV, but with an ε₂ of 5.1 that is too damped to count as a plasmon. The lowest zero that is sharp, or has little loss, is the plasmon at 23.04 eV.", "For light polarised in the direction in which the crystal conducts best, the ε₂ of the transitions between bands is already over 1 at 0.3 eV, the lowest energy that is looked at, so no onset is given. A clear window, in which it stays under 1 just above the plasmon, is looked for only where the plasmon lies under 5 eV.", "At 633 nm, depending on the polarisation, the reflectance runs from 67 to 72%, a contrast of 5 points.", "The absorption of a small sphere of it in water has no strong, clear peak between 0.5 and 5 eV, but rises to 82 μm² per μm³ by 5 eV. The sphere's plasmon needs ε₁ near −3.5 and a small ε₂.", "From 5.58 eV to 6.30 eV, ε₁ is negative for one polarisation and positive for another, and that is the widest of several such stretches. But to count as hyperbolic it has to be larger in size than ε₂ in both, and no such range is 0.05 eV wide. Within that stretch it comes nearest at 6.00 eV, where ε is −0.69 + 5.1i nearly perpendicular to the ab plane and 0.63 + 5.5i along b."]}, "run_times": {"this_property": ["r²SCAN single point with independent-particle optics (9 atoms, 480 k-points, 240-point k-mesh for the optics, 156 bands, k·p interpolation between the k-points): 3.7 min on 4 vCPUs (AMD EPYC)."]}}